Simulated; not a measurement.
{"formula": "ZnSe", "space_group": "F-43m", "property": "point defect", "of": {"defect": "In on Zn's site"}, "method": {"name": "DD-RSH-CAM supercell at one k-point, with the atoms relaxed from where r²SCAN left them after a search in PBEsol, and corrected for its size, with r²SCAN's changes of energy in a larger supercell of 128 atoms", "program": "VASP 6.6.1, with our DFT code for the band gap and the permittivities, and pydefect 0.10.1 for the correction", "known_error": "Seventeen donors' levels were 0.19 eV from measured ones on average, but the six deeper than 0.1 eV were 0.4 off and the worst 1.7; those tests had no larger supercell and no relaxation in the hybrid."}, "notes": ["Charges from +1 to −1 were calculated, in a supercell of 54 atoms whose images lie 12.0 Å apart. There, at one mean-value k-point, away from Γ, VASP relaxed ten defect structures with PBEsol, and then, with r²SCAN, the best at each charge that the defect held. A relaxation stops, often at its first step in the second functional, once it is predicted to gain under 4 meV more in the first or 8 meV in the second, and that gain is counted. One that runs out of steps may have up to 50 meV left. The size correction (after Kumagai and Oba) uses a static permittivity of 9.5.", "Only the nearest neighbours are listed, so longer bonds may be left out.", "A shallow level's depth isn't the hybrid's own, since the model takes its mass and permittivity from the study in r²SCAN.", "The remaining notes are on the crystal's structure and ground state.", "The gap in r²SCAN is typically 20 to 30% too narrow, by our tests."], "structure": {"cell": {"a": 5.666}, "sites": [["Zn", "4a", 0, 0, 0], ["Se", "4c", 0.25, 0.25, 0.25]], "relaxed_in": "r²SCAN", "starting_structure": "a measured one from the Crystallography Open Database"}, "values": {"host_band_gap_eV": 3.06, "stable_charges": [1, 0], "transition_levels": [{"charges": "+1/0", "above_valence_band_eV": 3.04, "below_conduction_band_eV": 0.02, "kind": "shallow donor"}]}, "measured": ["Measured on ZnSe (F-43m): defect level below the conduction band 28.2 meV (for In, donor, Zn site).", "Measured on ZnSe (F-43m): defect level below the conduction band 28.2 meV (for In, donor).", "Measured on ZnSe (F-43m): defect level below the conduction band 28.9 meV (for In, donor).", "Measured on ZnSe (F-43m): defect level below the conduction band 28.9 meV, or 0.0289 eV (for In, donor)."], "ground_state": {"method": "r²SCAN", "program": "our DFT code", "energy_above_hull_meV_per_atom": 0, "magnetic_order": "none"}, "notes_on_the_results": {"notes": ["VASP then relaxed the perfect cell and three of the defect's structures in DD-RSH-CAM, on the same lattice. The perfect cell's atoms hardly moved. The valence-band top is the perfect cell's highest level, moved by r²SCAN's step from its k-point to the true top, and the gap of 3.1 eV is DD-RSH-CAM's by our DFT code. DD-RSH-CAM's share of exact exchange falls from 100% at short range to 16% at long range, which is the inverse of the crystal's electronic permittivity, and is half way between at 0.4 Å.", "With r²SCAN, VASP also relaxed the states that are stable or nearly so in a larger supercell, of 128 atoms whose images lie 16.0 Å apart, and corrected them likewise. That changed their energies by −0.01 eV at +1 and −0.10 eV at 0. DD-RSH-CAM wasn't run in that cell, and its energies at those charges are given the same changes.", "As the Fermi level rises through the gap, the defect's charge goes from +1 to 0. (+1/0) is shallow: no deeper state of its electron was found, and a hydrogen-like model with a calculated band mass of 0.14 free-electron masses binds it by roughly 0.021 eV. No negative state was found to be stable in the gap (though the crossing (+1/−1) lies only 0.13 eV inside the conduction band).", "Counting from the valence-band top, the study from r²SCAN's energies, in HSE06's gap of 2.4 eV, has (+1/0) shallow, about 0.021 eV from the conduction-band bottom by a hydrogen-like model.", "At a charge of +1, it has 4 Se at 2.56 Å, where Zn had 4 Se at 2.45 Å.", "At a charge of −1 it can rearrange, but the best such structure that was found misses being stable by 0.27 eV where it comes nearest: it has 3 Se at 2.70 Å and 3 Zn at 3.06 Å, where Zn had 4 Se at 2.45 Å (of which 1 Se is now 3.43 Å away), and lies 1.4 Å off the site.", "The defect's own relaxation in DD-RSH-CAM gained 0.00 eV at +1, 0.01 eV at 0 and 0.01 eV at −1."]}, "run_times": {"this_property": ["Our DFT code, r²SCAN DFPT permittivity and Born charges with their ground state (2 atoms, 7×7×7 k-mesh, 10×10×10 k-mesh for the density and further k-points of its own for the field's response): 10 s on 4 vCPUs (Intel Xeon).", "Our DFT code, RPA@r²SCAN dielectric matrix at one q-point with its ground state (2 atoms, 2×2×2 k-mesh, 408 empty bands, 150 eV screening cutoff): 2 s on 4 vCPUs (AMD EPYC).", "Our DFT code, DD-RSH-CAM single point (2 atoms, 6×6×6 k-mesh): 6 s on 16 vCPUs (AMD EPYC).", "Our DFT code, r²SCAN single point (2 atoms, 6×6×6 k-mesh): 4 s on 4 vCPUs (Intel Xeon).", "Our DFT code, HSE06 single point (2 atoms, 6×6×6 k-mesh): 4 s on 16 vCPUs (Intel Xeon).", "Our DFT code, r²SCAN single point with band energies (2 atoms, 7×7×7 k-mesh, bands at 4 k-points): 4 s on 4 vCPUs (Intel Xeon).", "Our DFT code, r²SCAN DFPT Γ-point phonons, permittivity and Born charges with their ground state (2 atoms, 7×7×7 k-mesh, 10×10×10 k-mesh for the density and further k-points of its own for the field's response): 21 s on 4 vCPUs (Intel Xeon).", "pydefect, finite-size charge corrections, 16 runs: 2 to 3 s each on 4 vCPUs, summing to 34 s.", "Its runs, timed or not, include those on the perfect crystal, and the semilocal search for the defect's structures."]}}